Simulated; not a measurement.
{"formula": "Ca2Ni3O8", "space_group": "C2/m", "property": "surface energy and band edges", "of": {"face": "(1 1 0)", "terminations": ["O, with Ca at 0.23 Å beneath it as cut", "O, with O at 1.01 Å beneath it as cut"]}, "method": {"name": "r²SCAN+U (U = 2.4 eV on Ni) on a slab", "program": "dft"}, "notes": ["The cut breaks 10.5 Ca–O (2.23 to 2.26 Å) and 7.0 Ni–O (1.84 Å) bonds per nm², for the two new faces together.", "The slab's two sides differ, so its energy and stress are their means, and any pair of numbers is in the order of the terminations.", "With a U, the d or f electrons at a face may have several states, and no other was sought.", "The slab is bare and stoichiometric. A learned potential (PET-OMat) chose its cut.", "The remaining notes are on the crystal's structure and ground state.", "In a compound of low-spin Fe, Co or Ni without moments, the gap in r²SCAN+U can be too wide as well as too narrow."], "caution": "Some of these results are doubtful; see the notes after them.", "values": {"mean_surface_energy_J_per_m2": null, "ionisation_energy_eV": null, "electron_affinity_eV": null}, "structure": {"cell": {"a": 10.895, "b": 5.728, "c": 4.875, "beta": 109.3}, "sites": [["Ca", "4i", 0.2767, 0, 0.8336], ["Ni", "2a", 0, 0, 0], ["Ni", "4h", 0, 0.2528, 0.5], ["O", "4i", 0.0944, 0, 0.3994], ["O", "4i", 0.3989, 0, 0.5386], ["O", "8j", 0.0987, 0.2231, 0.8891]], "relaxed_in": "r²SCAN+U (U = 2.4 eV on Ni)", "starting_structure": "a calculated one from the Materials Project", "slab": {"atoms": 52, "thickness_A": 20.0, "surface_cell": {"a": 4.88, "b": 6.15, "gamma": 107.0}}}, "ground_state": {"method": "r²SCAN+U", "program": "dft", "energy_above_hull_meV_per_atom": 29, "magnetic_order": "none"}, "notes_on_the_results": {"notes": ["As cut, the slab has an electric field inside, from a polar cut or from charge that passes between its sides, and it wasn't relaxed. Another termination of this face needn't have one. Such a field tilts a slab's levels, and makes its energy depend on its thickness. So its figures are unreliable, and none is given as a value.", "The remaining notes are on the crystal's structure and ground state.", "Learned potentials relaxed some other structures of this formula and put them higher, and DFT didn't calculate them, so one may still be lower."], "on_the_method": {"known_error": "None applies, since it gives no value."}}, "run_times": {"this_property": ["The learned potential PET-OMat, first guess at the structure, which DFT may not use (13 atoms): 10 s on 4 vCPUs (Intel Xeon).", "The learned potential PET-OMat, screening and relaxations of candidate slabs, 3 runs (at most 128 atoms): from 49 s (1 face) to 5.7 min (16 faces) on 16 vCPUs, summing to 11 min.", "r²SCAN+U single point, 10 runs: from 11 s (39 atoms, 12 k-points, cell with vacuum) to 4.0 min (52 atoms, 108 k-points, cell with vacuum) on 16 vCPUs (AMD EPYC), summing to 9.3 min.", "r²SCAN+U single point, 6 runs: from 16 s (13 atoms, 100 k-points) to 33 s (13 atoms, 216 k-points) on 4 vCPUs (AMD EPYC), summing to 2.4 min.", "r²SCAN+U relaxation in a fixed cell, 6 runs (cell with vacuum): from 10 s (26 atoms, 12 k-points, 4 steps) to 61 s (78 atoms, 15 k-points, 5 steps) on 16 vCPUs (AMD EPYC), summing to 3.5 min.", "r²SCAN+U single point with band energies, 3 runs (cell with vacuum): from 27 s (39 atoms, 20 k-points, bands at 28 k-points) to 1.8 min (78 atoms, 18 k-points, bands at 22 k-points) on 16 vCPUs (AMD EPYC), summing to 3.4 min.", "r²SCAN+U single point with band energies, 2 runs (13 atoms, bands at 1 k-point): 11 s (48 k-points) and 16 s (135 k-points) on 4 vCPUs (AMD EPYC).", "HSE06 single point with band energies (13 atoms, 135 k-points, bands at 6 k-points): 40 s on 16 vCPUs (AMD EPYC).", "HSE06 single point, 3 runs (cell with vacuum): from 2.5 min (26 atoms, 9 k-points) to 53 min (52 atoms, 8 k-points) on 16 vCPUs (AMD EPYC), summing to 70 min.", "Together these used 26 vCPU-hours.", "These runs were for 4 cuts of its faces together."]}}